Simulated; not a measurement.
{"formula": "K2Cr2O7", "space_group": "C2/c", "property": "large polarons", "method": {"name": "r²SCAN, by Fröhlich's model and Feynman's solution of it, from the band masses, the Born charges and the vibrations at Γ", "program": "dft", "known_error": "In our tests on six simple semiconductors and halides, the electrons' coupling lay within 20% of the value that follows from measurements in five (listed by Devreese, arXiv:cond-mat/0004497) and was half of it in CuCl (whose measured phonon we took from memory), and holes, edges of d or f bands and compounds of Pb, Bi or Po weren't tested."}, "notes": ["Masses are in electron masses, at the polar phonons' energy from each band edge, and α is the Fröhlich coupling. The model leaves out short-range forces, which can trap a carrier whatever its α.", "Here k is in the reciprocal vectors of the cell that is given.", "The remaining notes are on the crystal's structure and ground state.", "In a chromate or an alkali metal's vanadate, the gap in r²SCAN can be too wide, as four were by 15 to 23% in our tests."], "values": {"electron_frohlich_coupling": 13.6, "electron_polaron_binding_meV": null, "electron_polaron_mass_m_e": null, "hole_frohlich_coupling": null, "hole_polaron_binding_meV": null, "hole_polaron_mass_m_e": null, "mean_longitudinal_polar_phonon_meV": 31}, "structure": {"cell": {"a": 12.976, "b": 7.369, "c": 7.426, "beta": 91.89}, "sites": [["K", "8f", 0.146, 0.1447, 0.3624], ["Cr", "8f", 0.1033, 0.3264, 0.8684], ["O", "4e", 0, 0.5664, 0.25], ["O", "8f", 0.059, 0.1952, 0.022], ["O", "8f", 0.165, 0.2034, 0.7285], ["O", "8f", 0.1774, 0.5203, 0.4541]], "relaxed_in": "r²SCAN", "starting_structure": "a measured one from the Crystallography Open Database"}, "ground_state": {"method": "r²SCAN", "program": "dft", "energy_above_hull_meV_per_atom": 0, "magnetic_order": "none"}, "notes_on_the_results": {"notes": ["ε∞ is 2.84 and ε₀ is 6.42, and 1/ε∞ − 1/ε₀, as a mean over directions, is 0.197. The longitudinal polar modes that screen most lie between 12 and 128 meV. One mean stands for them only roughly.", "Electrons, at a point near k = (0, 0.56, 0): the conductivity mass is 11, and α uses ⟨√m⟩² = 8.8. Summed over the polar modes, α is 13.60, and with a mean phonon of 31 meV the length √(ħ/2mω) is 3.7 Å. The polaron is bound by 692 meV, and its mass is 6400. With the band's anisotropy, the coupling adds to the polaron's mass, to first order, as α = 15.50 would in a round band. By direction and band, the masses run from about 3.8 to 21 or more, so one mass stands for them only roughly. The polaron's binding and mass count as no value, since so strongly coupled a carrier may well trap itself and hop, which a large polaron's model doesn't describe.", "Holes, at the zone-boundary point k = (0.5, 0.5, 0): by our interpolation, one of their bands is flat, or curves the other way, in some direction, so no mass is given, and the model isn't applied.", "Each band within 0.12 eV of an edge is calculated out to 0.4 Å⁻¹ from it, and interpolated smoothly between the calculated directions. The conductivity mass is from the carriers' mean squared speed in those bands, by Boltzmann's weights. Their kT is set to two fifths of the phonons' energy, so that a parabolic band's current would be carried at that energy.", "For the coupling and the range of masses, a band is taken as a parabola in each direction, which understates α and the polaron's mass where it flattens further out. Where it doesn't reach the phonons' energy, the parabola is fitted where it comes nearest to that, and is rough. In the coupling, a split-off band counts by its Boltzmann factor at 300 K, or is left out if it's over 0.04 eV away and flat in some direction. A polaron's mass is the conductivity mass times the factor that Feynman's whole solution gives for the ellipsoid that best fits its band."]}, "run_times": {"this_property": ["r²SCAN DFPT Γ-point phonons, permittivity and Born charges with their ground state (22 atoms, 3×3×3 k-mesh, further k-points of its own for the field's response): 47 s on 16 vCPUs (AMD EPYC).", "r²SCAN single point with band energies, 2 runs (22 atoms, 3×3×3 k-mesh): 17 s (bands at 189 k-points) and 18 s (bands at 197 k-points) on 16 vCPUs (AMD EPYC).", "r²SCAN single point with band energies (22 atoms, 3×3×3 k-mesh, bands at 1 k-point): 12 s on 4 vCPUs (AMD EPYC).", "Together these used 23 vCPU-minutes."]}}